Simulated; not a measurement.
{"material": "amorphous Sc₀.₇La₀.₃O₁.₅ on monolayer WS₂", "family": "amorphous insulators on monolayer channels", "design": {"channel": "WS2", "host": "Sc", "guest": "La", "share": 0.3, "nitrogen": 0}, "what": "one cell of amorphous Sc₀.₇La₀.₃O₁.₅", "formula": "La12Sc28O60", "method": "Quenched from the melt with the learned potential PET-MAD, which also gave the vibrations, and relaxed with its cell in r²SCAN (our DFT code). The gap with vibrations is from one snapshot, so its difference from the gap at rest is noisy. A gap is at Γ. It passes over one filled level for every 20 anions, and up to as many empty ones that are spread over fewer than ten atoms. Our DFT code is version 0.2.0, and VASP is version 6.6.1, in our patched build r10. PET-MAD gives forces in two ways, as the gradient of its energy and by a quicker direct prediction, which needn't agree with it. This cell was quenched with the gradient, and the glasses in the method's own check against measurements with the direct forces. The optical permittivity is from r²SCAN in VASP.", "check_against_measurements": {"summary": "This method failed its check, against 20 barriers for holes by photoemission on MoS₂ and WS₂ of one or more layers. A change of insulator was 1.31 eV off (root mean square), where 0.5 was allowed and predicting no change gives 1.28. The values were 1.0 eV off, and the worst, one each of TiO₂ and ZnO, 2.5 eV. Three changes of channel on silica were 0.95 eV off, against 0.57. Six conduction edges by internal photoemission were from 0.4 eV too low to 1.4 eV too high. These figures are from before hydrogen was tethered to the anions in the melt. The channel's gap, which the barrier for electrons subtracts, is unchecked, as are the density, the permittivity and the bonds.", "properties": {}}, "caveats": ["By our own rule, a cell is partly crystallised if its cations' strongest Bragg peak is over half a perfect crystal's. Glassy ones have 0.15 to 0.4 of it, and some lie between.", "The hybrid's gaps of these glasses can miss those of real films by about 2 eV either way. Silica's is 9.9 eV against a measured 8.9 (Afanas'ev and Stesmans, 2000)."], "quench_ps": 13.8, "partly_crystallised": false, "density_g_cm3": 4.536, "optical_permittivity_zz": 4.144, "gap_ev": {"r2scan": 4.137, "hse06": 5.202, "dielectric_dependent_pbe0": 5.869, "dielectric_dependent_pbe0_with_vibrations": 5.583}, "cations": {"La": {"anions_around": 7.0, "median_bond_angstrom": 2.526}, "Sc": {"anions_around": 5.393, "median_bond_angstrom": 2.083}}, "largest_force_left_ev_angstrom": 0.035, "structure_from_learned_potential": {"lattice_angstrom": [[11.217, 0.0, 0.0], [0.0, 11.217, 0.0], [0.0, 0.0, 11.217]], "sites_fractional": [["Sc", 0.5313, 0.4245, 0.2821], ["Sc", 0.3202, 0.3149, 0.7331], ["O", 0.2477, 0.9612, 0.4961], ["La", 0.8613, 0.191, 0.9853], ["La", 0.757, 0.5036, 0.4838], ["O", 0.0276, 0.5392, 0.7323], ["Sc", 0.6351, 0.6236, 0.7387], ["La", 0.394, 0.7721, 0.5402], ["O", 0.1205, 0.5482, 0.953], ["O", 0.0066, 0.2946, 0.5951], ["Sc", 0.4062, 0.4897, 0.5277], ["O", 0.8684, 0.5876, 0.047], ["Sc", 0.7896, 0.9797, 0.2739], ["La", 0.6157, 0.3321, 0.807], ["O", 0.1719, 0.8535, 0.0482], ["O", 0.0255, 0.1207, 0.1349], ["O", 0.9154, 0.9736, 0.9597], ["Sc", 0.6929, 0.5233, 0.036], ["O", 0.1441, 0.0293, 0.8399], ["O", 0.9046, 0.3179, 0.3099], ["Sc", 0.4185, 0.4829, 0.0053], ["Sc", 0.0648, 0.9437, 0.469], ["Sc", 0.7337, 0.2551, 0.2703], ["O", 0.0824, 0.5649, 0.2199], ["O", 0.9426, 0.0581, 0.3892], ["O", 0.6458, 0.3434, 0.402], ["O", 0.4288, 0.8914, 0.0357], ["O", 0.6927, 0.1049, 0.4077], ["Sc", 0.1857, 0.6711, 0.0712], ["O", 0.671, 0.1913, 0.6568], ["Sc", 0.2862, 0.9886, 0.9554], ["O", 0.9828, 0.7904, 0.7994], ["La", 0.8555, 0.1442, 0.5753], ["O", 0.4523, 0.6142, 0.6597], ["La", 0.3019, 0.8995, 0.2356], ["Sc", 0.9692, 0.9663, 0.786], ["Sc", 0.9261, 0.6789, 0.6734], ["Sc", 0.0736, 0.4536, 0.5831], ["O", 0.5314, 0.5269, 0.1378], ["Sc", 0.7618, 0.8485, 0.5483], ["O", 0.8058, 0.5859, 0.2912], ["O", 0.6469, 0.1311, 0.9113], ["Sc", 0.3388, 0.235, 0.2177], ["Sc", 0.0841, 0.1951, 0.7307], ["La", 0.5859, 0.0025, 0.7417], ["Sc", 0.9265, 0.5037, 0.8971], ["O", 0.9219, 0.1577, 0.7888], ["O", 0.7511, 0.6845, 0.6023], ["O", 0.7684, 0.8289, 0.3746], ["O", 0.4685, 0.0887, 0.5402], ["O", 0.458, 0.3339, 0.6138], ["O", 0.3202, 0.1098, 0.0828], ["O", 0.9621, 0.5651, 0.5052], ["O", 0.7607, 0.1208, 0.1586], ["O", 0.25, 0.4532, 0.6422], ["O", 0.7817, 0.3946, 0.9128], ["O", 0.4519, 0.8325, 0.3541], ["Sc", 0.0267, 0.1874, 0.2946], ["La", 0.5515, 0.0768, 0.0854], ["O", 0.2747, 0.6028, 0.4541], ["O", 0.6727, 0.4648, 0.6647], ["Sc", 0.9091, 0.4643, 0.1864], ["O", 0.3011, 0.6761, 0.2014], ["O", 0.8028, 0.9639, 0.6822], ["O", 0.2867, 0.4011, 0.121], ["O", 0.1638, 0.3104, 0.8387], ["Sc", 0.5441, 0.989, 0.3989], ["Sc", 0.2409, 0.9859, 0.693], ["O", 0.4109, 0.3551, 0.882], ["O", 0.52, 0.26, 0.1949], ["O", 0.1008, 0.8855, 0.2932], ["O", 0.5454, 0.5653, 0.4085], ["O", 0.0512, 0.0326, 0.6269], ["O", 0.9605, 0.8123, 0.5293], ["O", 0.3836, 0.0065, 0.8058], ["O", 0.9848, 0.366, 0.0439], ["O", 0.6192, 0.942, 0.2311], ["O", 0.7387, 0.391, 0.1547], ["La", 0.96, 0.7156, 0.3331], ["Sc", 0.0241, 0.9477, 0.1076], ["O", 0.3704, 0.3942, 0.3546], ["O", 0.1968, 0.2058, 0.3405], ["O", 0.2559, 0.8061, 0.695], ["O", 0.4017, 0.0807, 0.3164], ["Sc", 0.1522, 0.3783, 0.0007], ["O", 0.2508, 0.1722, 0.6438], ["Sc", 0.503, 0.7451, 0.9631], ["La", 0.8169, 0.7855, 0.9591], ["Sc", 0.5713, 0.2296, 0.5216], ["La", 0.2301, 0.624, 0.7741], ["O", 0.3419, 0.642, 0.9564], ["O", 0.5683, 0.5452, 0.9015], ["O", 0.649, 0.7161, 0.0631], ["O", 0.5853, 0.8847, 0.5544], ["La", 0.6149, 0.7214, 0.2691], ["O", 0.8115, 0.6251, 0.8186], ["O", 0.6051, 0.7971, 0.8287], ["Sc", 0.3042, 0.1275, 0.4702], ["Sc", 0.2525, 0.5339, 0.2926], ["O", 0.8847, 0.8581, 0.1683]]}, "structure_after_r2scan": {"lattice_angstrom": [[11.184, 0.158, 0.014], [0.158, 11.346, -0.038], [0.014, -0.038, 11.212]], "sites_fractional": [["Sc", 0.533, 0.427, 0.2825], ["Sc", 0.315, 0.3147, 0.7278], ["O", 0.248, 0.9607, 0.4907], ["La", 0.8608, 0.193, 0.9871], ["La", 0.7554, 0.5014, 0.4842], ["O", 0.0318, 0.5372, 0.7373], ["Sc", 0.6382, 0.6231, 0.7417], ["La", 0.3973, 0.7686, 0.535], ["O", 0.1338, 0.5523, 0.9571], ["O", 0.0004, 0.2922, 0.5987], ["Sc", 0.4062, 0.489, 0.5248], ["O", 0.8718, 0.5812, 0.0497], ["Sc", 0.7895, 0.977, 0.2745], ["La", 0.6116, 0.3358, 0.8067], ["O", 0.1763, 0.8705, 0.0436], ["O", 0.0237, 0.1161, 0.1368], ["O", 0.9123, 0.9717, 0.9599], ["Sc", 0.6968, 0.5214, 0.0385], ["O", 0.1429, 0.0312, 0.8377], ["O", 0.9003, 0.3102, 0.3114], ["Sc", 0.4199, 0.495, 0.0053], ["Sc", 0.0634, 0.9368, 0.4703], ["Sc", 0.7305, 0.2524, 0.2693], ["O", 0.07, 0.533, 0.2577], ["O", 0.9437, 0.0549, 0.3906], ["O", 0.646, 0.3422, 0.4047], ["O", 0.4279, 0.9, 0.038], ["O", 0.6904, 0.1027, 0.406], ["Sc", 0.2016, 0.6916, 0.0471], ["O", 0.6675, 0.1923, 0.6566], ["Sc", 0.2858, 0.0019, 0.9554], ["O", 0.9787, 0.7894, 0.7999], ["La", 0.8548, 0.1441, 0.5754], ["O", 0.4478, 0.6125, 0.6609], ["La", 0.2976, 0.9042, 0.2384], ["Sc", 0.9664, 0.9649, 0.7861], ["Sc", 0.9251, 0.6735, 0.6764], ["Sc", 0.0682, 0.4475, 0.5872], ["O", 0.532, 0.5307, 0.1402], ["Sc", 0.763, 0.8456, 0.5505], ["O", 0.8039, 0.584, 0.2924], ["O", 0.6395, 0.1374, 0.911], ["Sc", 0.3413, 0.2415, 0.2202], ["Sc", 0.0818, 0.1912, 0.733], ["La", 0.5869, 0.0066, 0.7401], ["Sc", 0.9299, 0.4966, 0.8997], ["O", 0.9192, 0.1546, 0.7911], ["O", 0.7484, 0.6838, 0.6053], ["O", 0.7695, 0.8288, 0.3765], ["O", 0.4667, 0.0908, 0.5377], ["O", 0.4584, 0.3344, 0.6162], ["O", 0.3223, 0.1283, 0.0762], ["O", 0.9574, 0.5625, 0.5136], ["O", 0.7615, 0.1167, 0.1585], ["O", 0.2473, 0.4505, 0.6322], ["O", 0.7838, 0.393, 0.9136], ["O", 0.4524, 0.8327, 0.3489], ["Sc", 0.0262, 0.1826, 0.2967], ["La", 0.5509, 0.0789, 0.0886], ["O", 0.2825, 0.6064, 0.4501], ["O", 0.6738, 0.4662, 0.668], ["Sc", 0.9135, 0.4569, 0.1923], ["O", 0.28, 0.6781, 0.1966], ["O", 0.8022, 0.9656, 0.6793], ["O", 0.293, 0.4082, 0.1243], ["O", 0.1592, 0.3112, 0.834], ["Sc", 0.5438, 0.9876, 0.3986], ["Sc", 0.2406, 0.9826, 0.6911], ["O", 0.396, 0.3757, 0.8769], ["O", 0.5246, 0.2606, 0.1997], ["O", 0.0986, 0.8803, 0.2947], ["O", 0.5473, 0.5655, 0.4093], ["O", 0.0504, 0.0293, 0.627], ["O", 0.9608, 0.8071, 0.5307], ["O", 0.3825, 0.0035, 0.8029], ["O", 0.9949, 0.366, 0.0426], ["O", 0.6218, 0.9407, 0.2305], ["O", 0.7382, 0.3885, 0.1562], ["La", 0.9614, 0.7082, 0.3357], ["Sc", 0.0196, 0.9467, 0.1071], ["O", 0.3726, 0.3944, 0.3561], ["O", 0.1968, 0.2061, 0.3389], ["O", 0.2521, 0.8042, 0.6881], ["O", 0.4031, 0.081, 0.3126], ["Sc", 0.1639, 0.381, 0.9978], ["O", 0.248, 0.1702, 0.6419], ["Sc", 0.5071, 0.757, 0.9618], ["La", 0.8202, 0.7809, 0.9608], ["Sc", 0.569, 0.2282, 0.5191], ["La", 0.2382, 0.6209, 0.7632], ["O", 0.351, 0.657, 0.9485], ["O", 0.5718, 0.5439, 0.9034], ["O", 0.649, 0.716, 0.0626], ["O", 0.5842, 0.8856, 0.5533], ["La", 0.6207, 0.7207, 0.2686], ["O", 0.8134, 0.6203, 0.821], ["O", 0.6122, 0.8017, 0.8301], ["Sc", 0.3011, 0.1255, 0.4688], ["Sc", 0.2475, 0.5316, 0.2891], ["O", 0.8857, 0.8512, 0.1674]]}, "run_times": ["r²SCAN and HSE06 on the channel in our DFT code, 2 runs (3 to 12 atoms): 22 to 28 s each on 16 vCPUs (AMD EPYC, Intel Xeon).", "melt and quench of the film with PET-MAD, 16 runs (122 atoms): 1,379 to 2,052 s each on 4 vCPUs (AMD EPYC, Intel Xeon).", "relaxation of the sheet on the film with PET-MAD and D3, 16 runs (158 atoms): 393 to 631 s each on 4 vCPUs (AMD EPYC).", "r²SCAN+rVV10 relaxation of the stack in our DFT code, 16 runs (158 atoms): 63 to 123 s each on 16 vCPUs (AMD EPYC, Intel Xeon).", "melt, quench and vibrations of the glass with PET-MAD, on its energy's gradient, 6 runs (100 atoms): 1,749 to 1,962 s each on 4 vCPUs (Intel Xeon).", "r²SCAN relaxation of the glass in our DFT code, 6 runs (100 atoms): 109 to 480 s each on 16 vCPUs (AMD EPYC).", "levels of the glass in our DFT code, once with HSE06 and twice with dielectric-dependent PBE0, 6 runs (100 atoms): 213 to 398 s each on 16 vCPUs (AMD EPYC, Intel Xeon)."]}